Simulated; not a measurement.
{"formula": "Ba8CaAu4", "space_group": "C2/m", "property": "relaxed structure and formation energy", "method": {"name": "r²SCAN", "program": "dft", "known_error": "On alloys and other crystals with few anions or none in our tests, it missed measured formation enthalpies by 0.05 eV per atom and volumes by 1.5% on average. Its competing phases and elements may have used any of our builds. Put on one zero, their energies agreed within 0.13 meV per atom in nine of ten, but about one magnetic run in fifty ended in another state."}, "notes": ["A learned potential took the relaxation's first steps, and DFT finished it. No distortion of lower symmetry was looked for, except any that an order of spins or orbitals brings, so the crystal may be unstable against one.", "The values with spin–orbit coupling rest on a further run, with no atom moved and the spins started along c. All the others leave it out.", "The hull is built from a list of measured and predicted phases of these elements, in the same method. Most of those were relaxed by a learned potential and then loosely by DFT, which in a few left the potential's cell as it was.", "In our tests the cohesive energies of 22 transition metals missed by 0.4 eV per atom on average, and a compound carries its elements' errors in proportion.", "The states at the Fermi level are averaged over about 0.1 eV.", "A label such as Ba1 counts that element's sites, in the structure's order.", "The formation energy is relative to bcc Ba, fcc Ca and fcc Au.", "Our list of phases has no other structure of this formula, so none was compared."], "caution": "Some of these results are doubtful; see the notes after them.", "structure": {"cell": {"a": 22.746, "b": 4.728, "c": 15.595, "beta": 130.4}, "sites": [["Ba", "4i", 0.0412, 0, 0.7456], ["Ba", "4i", 0.2987, 0, 0.9304], ["Ba", "4i", 0.3361, 0, 0.6648], ["Ba", "4i", 0.3692, 0, 0.4098], ["Ca", "2a", 0, 0, 0], ["Au", "4i", 0.1462, 0, 0.4623], ["Au", "4i", 0.3317, 0, 0.1685]], "relaxed_in": "r²SCAN", "before_relaxation": {"source": "a calculated one from the Alexandria database", "space_group": "C2/m", "cell": {"a": 22.809, "b": 4.762, "c": 15.661, "beta": 130.54}, "sites": [["Ba", "4i", 0.0416, 0, 0.7453], ["Ba", "4i", 0.3006, 0, 0.932], ["Ba", "4i", 0.3367, 0, 0.6664], ["Ba", "4i", 0.3698, 0, 0.4105], ["Ca", "2a", 0, 0, 0], ["Au", "4i", 0.1462, 0, 0.4621], ["Au", "4i", 0.3306, 0, 0.1681]]}}, "values": {"formation_energy_eV_per_atom": -0.493, "energy_above_hull_meV_per_atom": 41, "cohesive_energy_eV_per_atom": 2.96, "band_gap_eV": 0.0, "states_at_fermi_level_per_eV_per_atom": 0.85, "unenhanced_sommerfeld_coefficient_mJ_per_K2_per_mol_of_atoms": 2.01, "density_g_per_cm3": 5.01, "volume_Å3_per_atom": 49.12, "magnetic_order": "ferromagnetic", "kind_of_order_is_decided_in_this_method": false, "net_moment_μB_per_formula_unit": 0.72, "formation_energy_with_spin_orbit_eV_per_atom": -0.49, "band_gap_with_spin_orbit_eV": 0.0, "dimensions_of_bonding": 3, "is_polar": false, "nearest_neighbours_Å": {"Ba–Au": 3.26, "Ba–Ca": 4.61}, "neighbours": {"Ba1": "3 Au (2 at 3.27 and 1 at 3.28 Å), 11 Ba at 4.53 to 4.73 Å and 1 Ca at 4.63 Å", "Ba2 and Ba3": "3 Au at 3.27 to 3.31 Å, 10 Ba at 4.50 to 4.74 Å and 2 Ca at 4.61 to 4.64 Å", "Ba4": "3 Au (2 at 3.26 and 1 at 3.27 Å)", "Ca": "10 Ba (4 at 4.61, 2 at 4.63 and 4 at 4.64 Å)", "Au1 and Au2": "6 Ba at 3.26 to 3.31 Å [octahedron]"}, "lowest_mixture_of_other_formulas": [{"formula": "Ba2Au", "space_group": "Fd-3m", "share_of_atoms": 0.462, "formation_energy_eV_per_atom": -0.562, "structure_is_from": "Alexandria"}, {"formula": "Ba3Au", "space_group": "P6_322", "share_of_atoms": 0.41, "formation_energy_eV_per_atom": -0.436, "structure_is_from": "our own calculations"}, {"formula": "Ca3Au2", "space_group": "R-3", "share_of_atoms": 0.128, "formation_energy_eV_per_atom": -0.747, "structure_is_by_analogy": true}], "energy_above_that_mixture_meV_per_atom": 41}, "notes_on_the_results": {"notes": ["The magnetic order is undecided, since no order with opposed spins was tried. DFT often gives a metal weak moments that the real one lacks, so this one's may not be real.", "Its states at the Fermi level have no value with spin–orbit coupling, since the ground state and the further runs with it and without it don't all have the same net moment, which may or may not be the coupling's doing."]}, "run_times": {"relaxation_and_ground_state": ["The learned potential PET-MAD, first guess at the structure, which DFT may not use (13 atoms): 14 s on 4 vCPUs (AMD EPYC).", "r²SCAN single point (13 atoms, 24 k-points, spin-polarised): 1.9 min on 4 vCPUs (Intel Xeon).", "r²SCAN single point, 3 runs (13 atoms, 81 k-points, light settings): from 9 s to 59 s (spin-polarised) on 16 vCPUs (AMD EPYC), summing to 1.7 min.", "r²SCAN relaxation, 3 runs (13 atoms): from 36 s (180 k-points, 4 steps) to 2.4 min (180 k-points, spin-polarised, 2 steps) on 16 vCPUs (AMD EPYC), summing to 4.5 min.", "r²SCAN single point with band energies (13 atoms, 180 k-points, bands at 138 k-points, spin-polarised): 3.0 min on 16 vCPUs (AMD EPYC).", "r²SCAN single point with density of states, 2 runs (13 atoms, 40 k-points, 320-point k-mesh for the density of states, spin-polarised): 71 to 85 s each on 16 vCPUs (AMD EPYC).", "r²SCAN+SOC single point with density of states (13 atoms, 40 k-points, 320-point k-mesh for the density of states): 5.8 min on 16 vCPUs (AMD EPYC).", "Together these used 4.9 vCPU-hours."]}}